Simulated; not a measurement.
{"formula": "Tl2CrF5", "space_group": "P4/mmm", "property": "refractive index and optical absorption", "method": {"name": "r²SCAN+U by independent particles, moved to HSE06's gap, without excitons, local fields, phonons or spin–orbit coupling", "program": "dft", "known_error": "We have no test on magnets, and in our tests on 54 other crystals with direct gaps over 1.2 eV, it missed the refractive index measured below the gap by 3% on average."}, "notes": ["In a magnet one shift for all transitions is crude, and those within an ion's own shell, which colour many such crystals, are missing. If p, d or f levels of Tl form a band edge, spin–orbit coupling mixes them, which can brighten a weak or forbidden transition, though not one that parity forbids.", "Spin–orbit coupling, which is left out, narrows the band gap by an estimated 0.12 eV, and may move the onsets by as much.", "The onsets share the error of HSE06's gap. In our tests on 44 magnetic insulators of 3d metals, HSE06 missed the measured gap, mostly an edge of absorption, by 0.7 eV on average, and was usually too wide.", "The remaining notes are on the crystal's structure and ground state.", "In our tests on five chlorides and bromides, the gap in r²SCAN with a U was up to 1.5 eV too narrow. We have tested no fluoride, whose gap may be several eV too narrow.", "With spin–orbit coupling a gap in r²SCAN+U is usually too narrow, so it needn't be nearer the real one than the gap without.", "r²SCAN+U can choose the wrong magnetic order, or give one to a crystal that really has none."], "structure": {"cell": {"a": 6.234, "c": 3.867}, "sites": [["Tl", "2e", 0, 0.5, 0.5], ["Cr", "1a", 0, 0, 0], ["F", "1b", 0, 0, 0.5], ["F", "4j", 0.2155, 0.2155, 0]], "relaxed_in": "r²SCAN+U (U = 1 eV on Cr)", "starting_structure": "a calculated one from the Alexandria database"}, "values": {"refractive_index_at_long_wavelengths": 1.68, "electronic_permittivity": 2.82, "refractive_index_at_589_nm": 1.7, "refractive_index_at_589_nm_by_polarisation": {"across c": 1.7, "along c": 1.71}, "birefringence_at_long_wavelengths": 0.006, "birefringence_at_589_nm": 0.008, "abbe_number": 42, "onset_of_direct_absorption_at_1_per_μm_eV": 5.65, "onset_above_band_gap_eV": 1.36, "onset_of_direct_absorption_at_10_per_μm_eV": 6.33, "direct_absorption_at_589_nm_per_μm": 0, "efficiency_of_an_ideal_solar_cell_0.5_μm_thick_by_direct_absorption_percent": 0.0}, "ground_state": {"method": "r²SCAN+U", "program": "dft", "energy_above_hull_meV_per_atom": 14, "magnetic_order": "antiferromagnetic"}, "notes_on_the_results": {"notes": ["Every transition is moved up by 1.54 eV, which makes the least direct gap 4.72 eV, as in HSE06. The band gap in HSE06 is 4.29 eV, and without phonons nothing is absorbed between the two.", "The transition across r²SCAN+U's least direct gap is forbidden or nearly so: its Kane energy 2|p|²/m is under 0.01 eV. The first transition at that point whose mean Kane energy is 1 eV or more lies 1.44 eV higher.", "Direct absorption that is under 1 per μm, but can still matter in a thick piece, begins at the least direct gap of 4.72 eV.", "The polarisations' onsets lie close together: their spread, from where one reaches 1 per μm to where all do, is 0.03 eV.", "Up to 12 eV, the mean ε₂, smoothed by 0.1 eV, has peaks of 5.4 at 9.1 eV and 4.3 at 9.9 eV."]}, "run_times": {"this_property": ["HSE06 single point with band energies (16 atoms, 3×3×3 k-mesh, bands at 4 k-points, spin-polarised): 44 s on 16 vCPUs (Intel Xeon).", "r²SCAN+U single point with independent-particle optics (16 atoms, 5×5×5 k-mesh, 144 bands, k·p interpolation between the k-points, spin-polarised): 3.7 min on 4 vCPUs (Intel Xeon).", "r²SCAN+U single point with independent-particle optics (16 atoms, 5×5×5 k-mesh, 1 k-point for the optics, 39 empty bands, spin-polarised): 31 s on 4 vCPUs (Intel Xeon).", "Together these used 28 vCPU-minutes."]}}